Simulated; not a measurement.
{"formula": "KNaPaCl6", "space_group": "P-31c", "property": "orbital make-up of the electronic states", "method": {"name": "r²SCAN+rVV10, with Löwdin's projections of the states", "program": "our DFT code", "known_error": "In our tests on 61 crystals, our DFT code and VASP agreed within 0.05 eV on a centre and 1 point on a share nine times in ten, but another choice of orbitals often changes a share by 10 to 60% of itself, and typically moves a centre by 0.1 eV, or by 0.3 for an early metal's d and 0.7 for a metal's p."}, "notes": ["Our DFT code projects the states on free atoms' orbitals, made orthogonal by Löwdin's method, and our own script averages over energy, so counts and shares are approximate.", "A shell's centre is the mean energy of the middle 80% of its filled states, over all its element's atoms, and its marks are the means around their 10% and 90% points. Its count includes its share of the bonds, so a formally empty shell has one too.", "Energies are from the valence-band top, and states are counted down to −12 eV, or −17 for K 3p, Pa 6d and Cl 3p. A shell may have gaps between its marks, so its centre is a mean and needn't be a level. Weight in a distant band can pull a mark far out, and the centre too.", "In reality the 5f states of Pa are much changed by spin–orbit coupling and by correlation, which are left out, so their figures are only a rough guide.", "The shares of the highest filled and the lowest empty state are means over any states that are degenerate with them. Those within 0.3 eV can differ, since a flatter band nearby can outweigh that state.", "The rest of the states lies in shells that aren't named, such as most elements' outer s, or in no orbital, as between the atoms. Most metals' empty p shells aren't projected on, so their neighbours' counts and shares take in part of that weight.", "The d shell of Pa is wide enough to take in part of the neighbours' states, so its weight in the filled states can be too high.", "The remaining notes are on the crystal's structure and ground state.", "Few compounds of Pa have been made, so a missing competing phase is likelier than usual.", "A partly filled 5f shell has several states in r²SCAN, and a calculation can end in one that is up to 0.1 eV per atom above the lowest, with another gap and another ranking of the magnetic orders.", "r²SCAN puts the filled 5f levels of protactinium too high and the empty ones too low, so the real gap may be much wider than r²SCAN's, as it was by 1.5 to 2 eV in our tests of three dioxides.", "With spin–orbit coupling a gap in r²SCAN+rVV10 is usually too narrow, so it needn't be nearer the real one than the gap without.", "r²SCAN+rVV10 can choose the wrong magnetic order, or give one to a crystal that really has none."], "caution": "The crystal's structure or ground state is in some doubt; see the notes after the results.", "values": {"filled_shells": {"K 3p": {"electrons_per_atom": 6.0, "centre_eV": -13.87, "lower_mark_eV": -13.9, "upper_mark_eV": -13.8}, "Pa 6d": {"electrons_per_atom": 2.1, "centre_eV": null, "lower_mark_eV": null, "upper_mark_eV": -4.3}, "Pa 5f": {"electrons_per_atom": 1.8, "centre_eV": -1.62, "lower_mark_eV": -4.0, "upper_mark_eV": 0.0}, "Cl 3p": {"electrons_per_atom": 5.4, "centre_eV": -4.02, "lower_mark_eV": -5.0, "upper_mark_eV": -3.3}}, "shares_within_0.3_eV_of_the_valence_band_top_percent": {"Pa 5f": 100}, "shares_within_0.3_eV_of_the_conduction_band_bottom_percent": {"Pa 5f": 87, "Cl 3p": 10, "the rest": 3}, "shares_of_the_highest_filled_state_percent": {"Pa 5f": 100}, "shares_of_the_lowest_empty_state_percent": {"Pa 5f": 86, "Cl 3p": 10, "the rest": 4}, "other_spins_edge_below_the_valence_band_top_eV": 3.21, "other_spins_edge_above_the_conduction_band_bottom_eV": 0.33, "top_and_bottom_have_opposite_spins": false}, "structure": {"cell": {"a": 7.067, "c": 12.899}, "sites": [["K", "2b", 0, 0, 0], ["Na", "2c", "1/3", "2/3", 0.25], ["Pa", "2d", "2/3", "1/3", 0.25], ["Cl", "12i", 0.0134, 0.3703, 0.6329]], "relaxed_in": "r²SCAN+rVV10", "starting_structure": "a calculated one from the Alexandria database"}, "ground_state": {"method": "r²SCAN+rVV10", "program": "our DFT code", "energy_above_hull_meV_per_atom": 6, "magnetic_order": "ferromagnetic", "kind_of_order_is_decided_in_this_method": false}, "notes_on_the_results": {"notes": ["Part of Pa 6d lies far down, among the s bands, which pull its lower mark down to −16.3 eV, and can pull its centre too, which comes out at −6.90 eV, so neither is given as a value.", "The highest energy at which K 3p holds most of the states is −13.84 eV, and the next band begins 8.60 eV above that.", "The remaining notes are on the crystal's structure and ground state.", "The ground state's moments on protactinium are the spins alone, without the orbital moments that spin–orbit coupling brings. The real moments on protactinium, and their order, may be quite different, or they may vanish.", "The magnetic order is undecided, since the lowest states are too close to rank with confidence. The spins lie 7.1 Å or more apart and hardly couple, so they would be paramagnetic at all but the lowest temperatures."]}, "run_times": {"this_property": ["Our DFT code, r²SCAN+rVV10 single point with density of states (18 atoms, 48 k-points, 405-point k-mesh for the density of states, spin-polarised): 97 s on 16 vCPUs (Intel Xeon)."]}}